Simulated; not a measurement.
{"material": "amorphous Si₇₄Zr₂₁B₅ oxide", "family": "silicate glasses and oxynitrides", "design": {"base": "Si", "second": "B", "second_percent": 5, "third": "Zr", "third_percent": 21, "fourth": null, "fourth_percent": 0, "nitrogen": 0}, "nominal_atomic_percent": {"B": 1.68, "O": 66.39, "Si": 24.87, "Zr": 7.06}, "method": "One cell of this glass, which learned potentials quenched from the melt and DFT then relaxed. One cell's values scatter about the glass's. Springs kept the hot anions from pairing. So fast a quench leaves more disorder than a real glass has, and the composition may really crystallise or unmix. VASP then calculated the cells in r²SCAN+rVV10 at one k-point, without spin. A cell counts as relaxed if no force is over 0.15 eV/Å. A learned potential proposes how the ions follow a strain or a field, and directions in which it slides are pinned. That can leave one cell's modulus a fifth too high. The moduli are Voigt's averages, an upper bound. Neighbours are counted within 1.32 times the cation's usual distance to its three nearest anions, and their means are over the cations. The mean bond length averages each kind of bond's median. The formation energy is from the elements' crystals and molecules, whose runs had their own cutoff and k-meshes, with no correction. The electrons' responses are plain r²SCAN's. The spectrum is of independent electrons on a finer mesh, with the empty bands raised by HSE06's shift. Tauc's line is fitted where α is 30,000 to 200,000 per cm, and no gap is given where it ends well below the cells' lowest transitions. The index is at 633 nm, from ε∞ in a finite field, with that spectrum's dispersion.", "check_against_measurements": {"summary": "Against measurements on dense films and bulk glasses of oxides and oxynitrides, this method's mean error, and its root-mean-square error in a change, were: density 1% low and 5% (45 cases); Young's modulus 18% low and 21% (29 cases); index 1% high and 3% (34 cases); dielectric constant κ 3% low and 37% (76 cases); Tauc gap 13% low and 23% (31 cases, and 1 with no value). Over amorphous materials of all sorts, they were 1% high and 2% for 50 bond lengths, and 1% high and 13% for 53 coordination numbers. No formation energy or thermal conductivity was compared.", "properties": {"density": {"bar": "met", "least_change_taken_as_resolved": "12%"}, "Young's modulus": {"bar": "missed, with an error in a change of 21% (23% among films), against a bar of 11% and 64% for predicting no change", "least_change_taken_as_resolved": "26%"}, "refractive index": {"bar": "missed, with an error in a change of 4.1% among films, against a bar of 3.5% and 19% for predicting no change", "least_change_taken_as_resolved": "7%"}, "dielectric constant κ": {"bar": "missed, with an error in a change of 37% (45% among films), against a bar of 15% and 90% for predicting no change", "least_change_taken_as_resolved": "57%"}, "Tauc gap": {"bar": "missed, with an error in a change of 23%, against a bar of 9% and 39% for predicting no change", "least_change_taken_as_resolved": "26%"}, "mean bond length": {"bar": "missed, with an error in a change of 2.7% among films, against a bar of 2% and 22% for predicting no change", "least_change_taken_as_resolved": "4%"}, "mean coordination number": {"bar": "missed, with an error in a change of 13% (15% among films), against a bar of 10% and 69% for predicting no change", "least_change_taken_as_resolved": "17%"}}}, "atoms_in_the_cell": {"B": 2, "O": 67, "Si": 25, "Zr": 7}, "density_g_per_cm3": 2.722, "youngs_modulus_gpa": 50.102, "mean_coordination": 3.971, "mean_bond_length_angstrom": 1.686, "formation_energy_ev_per_atom": -3.052, "static_dielectric_constant": 5.322, "refractive_index": 1.585, "tauc_gap_ev": 6.219, "bulk_modulus_gpa": 33.572, "shear_modulus_gpa": 20.021, "electronic_dielectric_constant": 2.473, "hse06_gap_between_levels_at_gamma_ev": 5.774, "failures": [], "structure_from_the_learned_potential": {"cubic_cell_side_angstrom": 11.421, "positions_angstrom": {"B": [[1.109, 0.684, 0.274], [9.256, 5.904, 11.216]], "O": [[7.374, 10.175, 3.314], [2.189, 0.595, 1.143], [4.704, 5.513, 4.819], [9.326, 5.255, 4.94], [2.68, 7.061, 9.769], [1.762, 9.066, 2.426], [5.68, 4.479, 0.142], [4.75, 2.872, 4.314], [1.239, 0.637, 10.327], [8.086, 0.014, 10.218], [2.115, 7.412, 4.465], [4.514, 4.716, 2.446], [1.047, 7.876, 6.848], [4.589, 0.555, 2.113], [11.341, 4.162, 0.973], [11.092, 5.09, 7.893], [3.404, 8.132, 0.659], [3.535, 6.678, 6.987], [3.105, 5.237, 0.373], [4.377, 4.154, 6.987], [3.755, 2.75, 0.838], [1.94, 3.802, 7.848], [0.554, 0.937, 4.774], [11.351, 0.86, 0.969], [6.242, 2.179, 6.978], [1.087, 5.389, 5.769], [0.837, 9.78, 9.047], [11.284, 7.386, 9.386], [8.74, 2.401, 11.149], [8.225, 7.112, 7.886], [10.199, 6.509, 0.59], [7.984, 5.783, 0.222], [8.383, 2.067, 8.545], [8.549, 2.464, 5.888], [5.724, 7.1, 0.048], [4.16, 0.627, 10.839], [3.975, 2.165, 8.676], [1.242, 6.658, 1.376], [8.803, 9.692, 8.284], [2.722, 1.735, 6.051], [7.82, 4.382, 7.485], [4.173, 8.923, 3.662], [5.563, 9.487, 1.237], [1.954, 10.113, 4.608], [5.174, 0.005, 4.854], [6.29, 1.962, 10.11], [3.773, 9.56, 7.794], [9.426, 2.646, 2.768], [0.982, 0.622, 7.552], [6.35, 9.015, 7.869], [10.885, 5.631, 2.981], [10.391, 0.212, 9.116], [9.682, 5.388, 10.016], [0.899, 8.858, 0.034], [10.009, 9.492, 10.522], [1.002, 5.159, 10.147], [4.903, 9.149, 10.096], [10.91, 7.393, 4.908], [5.402, 11.373, 8.646], [6.83, 4.252, 3.721], [0.227, 2.905, 6.299], [8.877, 7.404, 3.354], [3.646, 4.646, 9.471], [6.076, 6.208, 6.891], [6.606, 5.674, 9.412], [10.485, 10.24, 3.491], [8.226, 8.931, 5.924]], "Si": [[3.767, 1.136, 0.902], [0.002, 8.808, 10.128], [3.489, 3.648, 8.234], [5.143, 9.77, 8.623], [2.613, 8.827, 3.877], [1.145, 1.535, 6.173], [0.557, 0.006, 8.96], [4.643, 5.674, 6.409], [2.588, 5.547, 10.303], [0.951, 6.998, 5.517], [5.211, 4.328, 3.834], [11.341, 5.723, 1.448], [9.946, 6.418, 4.032], [1.875, 8.119, 1.083], [7.233, 5.814, 7.934], [4.93, 8.509, 0.178], [7.877, 1.638, 10.014], [11.128, 5.757, 9.359], [4.278, 4.277, 0.935], [7.708, 2.762, 7.244], [0.717, 4.309, 6.922], [4.963, 1.208, 9.565], [7.874, 8.658, 7.456], [6.48, 5.766, 11.009], [9.252, 10.56, 9.539]], "Zr": [[4.71, 1.597, 5.781], [10.194, 2.547, 1.033], [2.587, 8.034, 8.037], [5.418, 10.409, 3.079], [8.827, 9.245, 4.08], [0.757, 11.058, 3.346], [8.558, 3.581, 4.302]]}}, "structure_relaxed_by_dft": {"cubic_cell_side_angstrom": 11.409, "positions_angstrom": {"B": [[1.126, 0.671, 0.283], [9.237, 5.891, 11.207]], "O": [[7.414, 10.201, 3.289], [2.211, 0.57, 1.147], [4.68, 5.513, 4.814], [9.317, 5.243, 4.957], [2.665, 7.055, 9.758], [1.771, 9.068, 2.427], [5.663, 4.472, 0.136], [4.73, 2.865, 4.337], [1.238, 0.643, 10.325], [8.061, 0.013, 10.229], [2.117, 7.439, 4.478], [4.512, 4.69, 2.447], [1.024, 7.865, 6.861], [4.634, 0.576, 2.101], [11.341, 4.149, 0.972], [11.079, 5.094, 7.873], [3.395, 8.135, 0.646], [3.523, 6.677, 6.996], [3.089, 5.238, 0.385], [4.385, 4.161, 6.992], [3.732, 2.745, 0.817], [1.939, 3.81, 7.826], [0.532, 0.926, 4.766], [11.361, 0.838, 0.998], [6.239, 2.186, 6.981], [1.088, 5.392, 5.746], [0.828, 9.772, 9.044], [11.26, 7.378, 9.386], [8.725, 2.399, 11.157], [8.227, 7.106, 7.883], [10.185, 6.486, 0.597], [7.962, 5.784, 0.22], [8.381, 2.064, 8.552], [8.565, 2.425, 5.896], [5.701, 7.093, 0.015], [4.155, 0.617, 10.818], [3.966, 2.159, 8.655], [1.236, 6.659, 1.385], [8.786, 9.692, 8.28], [2.709, 1.731, 6.054], [7.827, 4.376, 7.462], [4.195, 8.92, 3.65], [5.565, 9.485, 1.217], [1.994, 10.152, 4.588], [5.185, 0.001, 4.848], [6.275, 1.968, 10.102], [3.764, 9.572, 7.755], [9.427, 2.638, 2.77], [0.959, 0.627, 7.547], [6.343, 8.997, 7.859], [10.87, 5.613, 2.986], [10.372, 0.214, 9.135], [9.667, 5.369, 10.007], [0.893, 8.856, 0.038], [9.984, 9.476, 10.526], [0.993, 5.148, 10.135], [4.874, 9.149, 10.067], [10.895, 7.389, 4.894], [5.402, 11.367, 8.621], [6.822, 4.235, 3.756], [0.218, 2.907, 6.281], [8.858, 7.385, 3.339], [3.636, 4.63, 9.479], [6.079, 6.204, 6.871], [6.598, 5.651, 9.389], [10.514, 10.203, 3.466], [8.217, 8.915, 5.908]], "Si": [[3.78, 1.132, 0.896], [11.4, 8.8, 10.126], [3.483, 3.649, 8.226], [5.135, 9.763, 8.594], [2.632, 8.844, 3.876], [1.127, 1.527, 6.163], [0.549, 0.011, 8.96], [4.637, 5.68, 6.405], [2.576, 5.542, 10.3], [0.947, 7.004, 5.513], [5.199, 4.317, 3.845], [11.333, 5.711, 1.454], [9.926, 6.404, 4.033], [1.871, 8.119, 1.085], [7.237, 5.806, 7.917], [4.917, 8.504, 0.16], [7.863, 1.637, 10.019], [11.109, 5.748, 9.344], [4.265, 4.269, 0.932], [7.715, 2.754, 7.244], [0.713, 4.313, 6.899], [4.957, 1.207, 9.546], [7.873, 8.65, 7.447], [6.464, 5.757, 10.985], [9.229, 10.548, 9.546]], "Zr": [[4.703, 1.581, 5.799], [10.199, 2.532, 1.037], [2.572, 8.049, 8.037], [5.447, 10.401, 3.063], [8.847, 9.231, 4.067], [0.774, 11.071, 3.308], [8.562, 3.558, 4.319]]}}, "run_times": ["melt and quench on the learned potential PET-MAD-S 1.6 (with VASP's single points, to correct its pressure), 6 runs (99 to 101 atoms): 5,961 to 8,568 s each on 4 vCPUs (AMD EPYC).", "r²SCAN+rVV10 relaxation in VASP, 6 runs (99 to 101 atoms): 297 to 749 s each on 16 vCPUs (AMD EPYC).", "r²SCAN response to a field in VASP, 4 runs (101 atoms): 741 to 2,112 s each on 16 vCPUs (AMD EPYC, Intel Xeon).", "r²SCAN response to a field in VASP (again, by damped steps, as the Born charges had missed their sum rule), 2 runs (101 atoms): 1,234 to 1,772 s each on 16 vCPUs (AMD EPYC, Intel Xeon).", "r²SCAN+rVV10 force constants in VASP, 4 runs (101 atoms): 522 to 845 s each on 16 vCPUs (AMD EPYC).", "r²SCAN+rVV10 elastic constants in VASP, 6 runs (99 to 101 atoms): 733 to 1,701 s each on 16 vCPUs (AMD EPYC, Intel Xeon).", "HSE06 levels in VASP, 4 runs (101 atoms): 195 to 300 s each on 16 vCPUs (AMD EPYC).", "r²SCAN optical spectrum in VASP, 4 runs (101 atoms): 468 to 738 s each on 16 vCPUs (AMD EPYC)."]}